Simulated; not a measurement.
{"formula": "MgS2O7", "space_group": "P-1", "property": "Seebeck coefficient against doping and temperature", "of": {"carriers": "holes"}, "method": {"name": "Boltzmann equation at a constant relaxation time, on r²SCAN's bands with spin–orbit coupling", "program": "The DFT code and BoltzTraP2 26.3.1", "known_error": "In our only tests with gaps over 1 eV in r²SCAN, on three oxides and TiCoSb, whose gaps reach 2.2 eV, it fell short of all 14 measured coefficients, typically by a third. Our checks add no k-points between the lines that a note describes, so a value can occasionally be off by several times what they show, above all where many bands cross near an edge, as in a supercell."}, "notes": ["Each mass is that of one parabolic band with as many holes and the same conductivity or Seebeck coefficient.", "The values without an axis are for grains of all orientations side by side. In so low a symmetry the axes are the conductivity's principal ones, which are found anew at each doping and temperature.", "While one sign of carrier conducts, the coefficient depends on how the relaxation time changes with energy, and not on its length. The second set of values has scattering in proportion to the density of states, which in doped crystals missed measurements by more, nearly always falling short, and sometimes had the wrong sign.", "Doping only moves the Fermi level in the static crystal's bands, which is crude at 10²¹ per cm³. Phonon drag and polarons are left out, and whether the crystal can be so doped or so heated isn't calculated.", "The remaining notes are on the crystal's structure and ground state.", "The gap in r²SCAN is typically 20 to 30% too narrow, by our tests."], "caution": "Some of these results are doubtful; see the notes after them.", "structure": {"cell": {"a": 4.912, "b": 6.978, "c": 8.241, "alpha": 92.39, "beta": 94.72, "gamma": 105.92}, "sites": [["Mg", "1a", 0, 0, 0], ["Mg", "1h", 0.5, 0.5, 0.5], ["S", "2i", 0.0032, 0.6427, 0.2661], ["S", "2i", 0.3689, 0.7506, 0.811], ["O", "2i", 0.0885, 0.8072, 0.1643], ["O", "2i", 0.1597, 0.3208, 0.6034], ["O", "2i", 0.159, 0.8596, 0.8199], ["O", "2i", 0.2175, 0.5245, 0.8624], ["O", "2i", 0.2308, 0.5571, 0.3155], ["O", "2i", 0.3969, 0.1894, 0.0633], ["O", "2i", 0.4464, 0.7294, 0.6469]], "relaxed_in": "r²SCAN", "starting_structure": "a calculated one from the Materials Project"}, "values": {"net_doping_per_cm3": [1e+18, 1e+19, 1e+20, 1e+21], "seebeck_coefficient_microvolt_per_K": {"300 K": [750, 551, 352, 147], "600 K": [781, 582, 384, 181], "900 K": [806, 608, 409, 208]}, "seebeck_coefficient_with_scattering_by_density_of_states_microvolt_per_K": {"300 K": [758, 560, 361, 156], "600 K": [780, 582, 382, 177], "900 K": [800, 601, 402, 200]}, "seebeck_coefficient_by_axis_microvolt_per_K": {"best conducting": {"300 K": [753, 555, 356, 149], "600 K": [775, 577, 378, 172], "900 K": [794, 595, 396, 193]}, "second": {"300 K": [706, 508, 309, 130], "600 K": [847, 649, 451, 261], "900 K": [894, 695, 497, 301]}, "third": {"300 K": [742, 543, 345, 132], "600 K": [788, 590, 392, 201], "900 K": [834, 635, 437, 241]}}, "conductivity_over_relaxation_time_1e18_per_ohm_m_s": {"300 K": [0.0019, 0.019, 0.18, 1.7], "600 K": [0.0012, 0.012, 0.12, 1.1], "900 K": [0.0008, 0.008, 0.08, 0.73]}, "conductivity_over_relaxation_time_by_axis_1e18_per_ohm_m_s": {"best conducting": {"300 K": [0.0049, 0.049, 0.49, 4.5], "600 K": [0.0031, 0.031, 0.31, 2.8], "900 K": [0.002, 0.02, 0.2, 1.8]}, "second": {"300 K": [0.00037, 0.0037, 0.036, 0.27], "600 K": [0.00025, 0.0025, 0.025, 0.24], "900 K": [0.00024, 0.0024, 0.024, 0.24]}, "third": {"300 K": [0.00031, 0.0031, 0.03, 0.25], "600 K": [0.0002, 0.002, 0.02, 0.17], "900 K": [0.00015, 0.0015, 0.015, 0.14]}}, "fermi_level_below_the_valence_band_top_eV": {"300 K": [-0.18, -0.12, -0.06, 0.01], "600 K": [-0.4, -0.28, -0.16, -0.04], "900 K": [-0.64, -0.46, -0.28, -0.1]}, "conductivity_mass_in_electron_masses": {"300 K": [15, 15, 15, 17], "600 K": [24, 24, 24, 26], "900 K": [35, 35, 35, 39]}, "seebeck_mass_in_electron_masses": {"300 K": [7.3, 7.3, 7.1, 5.9], "600 K": [4.6, 4.6, 4.6, 4.0], "900 K": [3.8, 3.8, 3.7, 3.4]}, "highest_power_factor_over_relaxation_time_1e10_W_per_m_K2_s": {"300 K": 4.0, "600 K": 3.5, "900 K": 3.1}, "doping_at_that_power_factor_per_cm3": {"300 K": 6e+20, "600 K": 8e+20, "900 K": 1e+21}, "seebeck_coefficient_at_that_power_factor_microvolt_per_K": {"300 K": 193, "600 K": 202, "900 K": 208}, "gap_of_these_bands_eV": 6.62}, "ground_state": {"method": "r²SCAN", "program": "dft", "energy_above_hull_meV_per_atom": 0, "magnetic_order": "none"}, "notes_on_the_results": {"notes": ["The holes are so heavy that they may hop rather than move in bands, which the calculation assumes.", "The bands have a gap of 6.62 eV, against a gap of 6.62 eV without spin–orbit coupling.", "Within 0.3 eV of their top, the valence bands have maxima at Γ (one valley), at the zone-boundary point k = (0, 0, 0.5) (one valley, 0.14 eV lower) and at the zone-boundary point k = (−0.5, 0.5, 0.5) (one valley, 0.28 eV lower). Here k is in the reciprocal axes of the conventional cell. Valleys with a barrier of under 15 meV between them count as one. Where two bands cross, the interpolation can make the crossing look like a valley.", "The sums count the calculated bands' states within 1.2 eV of the band edges, with BoltzTraP2's limit on the Fermi function's argument (fd._FD_XMAX) set to 60. For the second set, our script finds the mean squared velocity at each energy in bins of 0.005 meV, on up to eight randomly shifted k-meshes.", "BoltzTraP2 interpolated the bands from 690 k-points that symmetry leaves distinct, and misses further points near the edges by about 1 meV. The crystal's lattice planes lie up to 8.2 Å apart, so each k-point near a band edge was put on a line of 16 across the zone, at right angles to those planes. As a check, the sums were repeated with lines of half as many, and with a Fourier series that is smoother from one line to the next, each time with other random shifts. That changes the given tables of Seebeck coefficients and conductivities by 1% or less, with a coefficient's size taken as at least 86 μV/K and at most 500.", "The highest power factor is sought among the dopings of 10¹⁷ to 10²¹ per cm³ that give the coefficient the carriers' own sign, and leave the Fermi level within 0.5 eV of the gap. At 900 K it is still rising at one of those limits."]}, "run_times": {"this_property": ["r²SCAN+SOC single point with band energies, 5 runs (20 atoms, 40 k-points): from 23 s (bands at 43 k-points) to 2.9 min (bands at 247 k-points) on 16 vCPUs, summing to 7.3 min.", "BoltzTraP2, band interpolation and Boltzmann transport, 3 runs (20 atoms, 12 bands): from 31 s to 34 s (both of those: 690 irreducible k-points) on 4 vCPUs (AMD EPYC), summing to 98 s.", "BoltzTraP2, band interpolation and search for valleys (20 atoms, 12 bands, 202 irreducible k-points): 5 s on 4 vCPUs (AMD EPYC).", "Together these used 2.1 vCPU-hours."]}}